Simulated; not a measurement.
{"formula": "WFe4Al5", "space_group": "P4/mmm", "property": "magnetic ground state among collinear orders", "method": {"name": "r²SCAN", "program": "dft", "known_error": "On metals of V to Ni other than oxides and halides in our tests, it told rightly whether a magnet has a net moment or is an antiferromagnet in 82 of 96, made strong magnets' net moments 14% too large on average, and gave moments to 13 of 22 that have no magnetic order. Its competing phases and elements may have used any of our builds. Put on one zero, their energies agreed within 0.13 meV per atom in nine of ten, but about one magnetic run in fifty ended in another state."}, "notes": ["The moments are spins alone, and a site's is that within a sphere whose radius is about 0.4 of its atom's shortest bond.", "A label such as Fe1 counts that element's sites, in the structure's order.", "The values with spin–orbit coupling rest on a further run, with no atom moved and the spins started along c. All the others leave it out.", "r²SCAN puts the magnetic metals Cr, Fe and Co too low in energy beside many of their compounds, so one that has been made can seem unstable, most of all where that element is among its competing phases.", "Plain r²SCAN's moments in the antiferromagnetic metals that we tested were about right where the measured ones are large, but 1 to 2 μB too high where those are about 2 μB or less. Plain r²SCAN also gives moments, small or large, to many metals that have no magnetic order."], "caution": "Some of these results are doubtful; see the notes after them.", "values": {"magnetic_order": "antiferromagnetic", "kind_of_order_is_decided_in_this_method": true, "net_moment_μB_per_formula_unit": 0.0, "site_moments_μB": {"Fe1": [2.37, -2.37], "Fe2": [2.47, -2.47], "Al2": [0.06, -0.06]}, "with_spin_orbit": {"sizes_of_spin_moments_μB": {"Fe": 2.42}}, "without_it_on_the_same_k_points": {"sizes_of_spin_moments_μB": {"Fe": {"from": 2.37, "to": 2.47}}}, "list_of_orders": [{"order": "spins opposed in all of the Fe1–Fe1 pairs at 2.73 Å, none of the Fe2–Fe2 pairs at 3.36 Å, none of the Fe1–Fe2 pairs at 3.37 Å and none of the Fe1–Fe1 pairs at 7.44 Å", "energy_meV_per_magnetic_atom": -70}, {"order": "spins opposed in all of the Fe1–Fe1 pairs at 2.73 Å, none of the Fe2–Fe2 pairs at 3.36 Å, none of the Fe1–Fe2 pairs at 3.37 Å and all of the Fe1–Fe1 pairs at 7.44 Å", "energy_meV_per_magnetic_atom": -45}, {"order": "the ground state's order (spins opposed in none of the Fe1–Fe1 pairs at 2.73 Å, all of the Fe2–Fe2 pairs at 3.36 Å, all of the Fe1–Fe2 pairs at 3.37 Å and all of the Fe1–Fe1 pairs at 7.44 Å)", "energy_meV_per_magnetic_atom": -21}, {"order": "parallel spins", "energy_meV_per_magnetic_atom": 0}]}, "structure": {"cell": {"a": 2.651, "c": 18.884}, "sites": [["W", "1a", 0, 0, 0], ["Fe", "2g", 0, 0, 0.2083], ["Fe", "2g", 0, 0, 0.4026], ["Al", "1d", 0.5, 0.5, 0.5], ["Al", "2h", 0.5, 0.5, 0.1121], ["Al", "2h", 0.5, 0.5, 0.3051]], "relaxed_in": "r²SCAN", "starting_structure": "a calculated one from the Alexandria database"}, "ground_state": {"method": "r²SCAN", "program": "dft", "energy_above_hull_meV_per_atom": 49}, "notes_on_the_results": {"notes": ["By their coarse meshes of k-points, the list's energies can be several meV off.", "The crystal's relaxation moved far from the starting structure.", "Spins are parallel out to 2.65 Å, and opposed in all of the Fe1–Fe2 pairs at 3.67 Å and in all of the Fe2–Fe2 pairs at 3.68 Å. The spins form alternating (001) layers, 3.7 to 7.9 Å apart.", "This is the lowest state found from 45 collinear starts. The list's distances and energies, per Fe, are from rougher runs with fewer k-points, on one structure from earlier in the search, far from the final one. With the two compared states relaxed and with the full k-points, this state lies 76 meV per Fe below parallel spins. The order that is lowest in the list ends 18.8 meV per Fe above this one. The list leaves out further states, from −12.0 up.", "This order ends lower than in the list, after a relaxation that strains the crystal by up to 7.4% and shifts atoms by up to 0.09 Å."]}}